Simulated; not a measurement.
{"formula": "SrSe", "space_group": "Fm-3m", "property": "the optical frequencies, with the atoms that move in each", "method": {"name": "lattice dynamics at Γ, starting from the crystal as relaxed in vdW-DF-cx", "program": "VASP 6.6.1", "run_in": "vdW-DF-cx", "as_run": ["VASP calculated the vibrations at Γ from displacements in vdW-DF-cx, for the relaxed crystal."], "in_general": "The harmonic frequencies at the zone centre of the primitive cell are calculated in the ground state's own method and magnetic order, for a metal or an insulator. They leave out the longitudinal shift, anharmonicity and the rest of the zone, so they can't show that a crystal is stable. Against 15 or more crystals' measurements, r²SCAN's and HSE06's highest frequency was typically 2 or 3% off, more if soft. Our DFT code gives the force constants, or VASP the forces on displaced atoms, from which our own scripts take them. The scripts impose the crystal's symmetry and the acoustic sum rule, and find the modes."}, "notes": ["VASP calculated the vibrations at Γ from displacements in vdW-DF-cx, for the relaxed crystal."], "structure": {"cell": {"a": 6.219}, "sites": [["Sr", "4a", 0, 0, 0], ["Se", "4b", 0.5, 0.5, 0.5]], "relaxed_in": "vdW-DF-cx", "starting_structure": "a measured one from the Crystallography Open Database"}, "values": {"lowest_optical_vibration_at_Γ_in_cm⁻¹": 139, "highest_vibration_at_Γ_without_the_longitudinal_shift_in_cm⁻¹": 139}, "notes_on_the_results": {"notes": ["Optical vibrations at Γ in cm⁻¹: 139 (×3). Its kinetic energy is 53% Se and 47% Sr. In a polar crystal these are the transverse frequencies.", "Each element's frequency in cm⁻¹, if one of its atoms moved in every primitive cell, all in step, with the other atoms held, as a root mean square over sites and directions: Sr 96 and Se 101. The root mean square of all the frequencies at Γ, with the three acoustic ones as zero, is 98 cm⁻¹."]}, "run_times": {"this_calculation": ["VASP, vdW-DF-cx forces in one displaced cell for Γ phonons, 2 runs (2 atoms, 6×6×6 k-mesh): 25 to 63 s each on 16 vCPUs (AMD EPYC)."]}}